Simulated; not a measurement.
{"formula": "Mg2HgSe3", "space_group": "Cc", "property": "Seebeck coefficient against doping and temperature", "of": {"carriers": "holes"}, "method": {"name": "Boltzmann equation at a constant relaxation time, on r²SCAN's bands with spin–orbit coupling and without rVV10", "program": "The DFT code and BoltzTraP2 26.3.1"}, "notes": ["BoltzTraP2 interpolated the bands from 193 k-points that symmetry leaves distinct, and misses further points near the edges by about 1 meV.", "Each mass is that of one parabolic band with as many holes and the same conductivity or Seebeck coefficient.", "The values without an axis are for grains of all orientations side by side. In so low a symmetry the axes are the conductivity's principal ones, which are found anew at each doping and temperature.", "While one sign of carrier conducts, the coefficient depends on how the relaxation time changes with energy, and not on its length. The second set of values has scattering in proportion to the density of states, which in doped crystals missed measurements by more, nearly always falling short, and sometimes had the wrong sign.", "The highest power factor is sought among the dopings of 10¹⁷ to 10²¹ per cm³ that give the coefficient the carriers' own sign, and leave the Fermi level within 0.5 eV of the gap.", "Doping only moves the Fermi level in the static crystal's bands, which is crude at 10²¹ per cm³. Phonon drag and polarons are left out, and whether the crystal can be so doped or so heated isn't calculated.", "The remaining notes are on the crystal's structure and ground state.", "The gap in r²SCAN+rVV10 is typically 20 to 30% too narrow, by our tests."], "caution": "Some of these results are doubtful; see the notes after them.", "structure": {"cell": {"a": 7.337, "b": 12.709, "c": 7.361, "beta": 109.6}, "sites": [["Mg", "4a", 0, 0.0821, 0], ["Mg", "4a", 0.0043, 0.2491, 0.5003], ["Hg", "4a", 0.0036, 0.4137, -0.0001], ["Se", "4a", 0.3707, 0.0876, 0.116], ["Se", "4a", 0.3745, 0.2571, 0.6309], ["Se", "4a", 0.3896, 0.4161, 0.1309]], "relaxed_in": "r²SCAN+rVV10", "starting_structure": "a calculated one from the Alexandria database"}, "values": {"net_doping_per_cm3": [1e+18, 1e+19, 1e+20, 1e+21], "seebeck_coefficient_microvolt_per_K": {"300 K": [564, 369, 195, 64], "600 K": [676, 478, 285, 114], "900 K": [731, 532, 336, 152]}, "seebeck_coefficient_with_scattering_by_density_of_states_microvolt_per_K": {"300 K": [456, 265, 113, 29], "600 K": [588, 391, 205, 61], "900 K": [654, 457, 264, 95]}, "seebeck_coefficient_by_axis_microvolt_per_K": {"best conducting": {"300 K": [551, 357, 188, 61], "600 K": [669, 471, 278, 107], "900 K": [720, 522, 326, 141]}, "second": {"300 K": [578, 383, 203, 69], "600 K": [687, 489, 295, 121], "900 K": [739, 541, 344, 157]}, "third": {"300 K": [584, 388, 201, 63], "600 K": [682, 484, 289, 123], "900 K": [745, 546, 350, 173]}}, "conductivity_over_relaxation_time_1e18_per_ohm_m_s": {"300 K": [0.024, 0.24, 2.3, 19], "600 K": [0.02, 0.2, 2.0, 17], "900 K": [0.017, 0.17, 1.7, 14]}, "conductivity_over_relaxation_time_by_axis_1e18_per_ohm_m_s": {"best conducting": {"300 K": [0.042, 0.41, 3.7, 29], "600 K": [0.032, 0.32, 3.1, 25], "900 K": [0.026, 0.26, 2.5, 21]}, "second": {"300 K": [0.019, 0.19, 1.9, 17], "600 K": [0.018, 0.17, 1.7, 15], "900 K": [0.015, 0.15, 1.5, 14]}, "third": {"300 K": [0.012, 0.12, 1.2, 10], "600 K": [0.011, 0.11, 1.1, 9.2], "900 K": [0.0096, 0.096, 0.95, 8.5]}}, "undoped_seebeck_coefficient_microvolt_per_K": {"900 K": -713}, "undoped_seebeck_coefficient_with_scattering_by_density_of_states_microvolt_per_K": {"900 K": -924}, "undoped_seebeck_coefficient_by_axis_microvolt_per_K": {"best conducting": {"900 K": -633}, "second": {"900 K": -710}, "third": {"900 K": -819}}, "undoped_conductivity_over_relaxation_time_1e18_per_ohm_m_s": {"900 K": 0.00019}, "undoped_conductivity_over_relaxation_time_by_axis_1e18_per_ohm_m_s": {"best conducting": {"900 K": 0.00022}, "second": {"900 K": 0.00018}, "third": {"900 K": 0.00017}}, "undoped_carriers_of_each_sign_per_cm3": {"900 K": 1400000000000000.0}, "fermi_level_below_the_valence_band_top_eV": {"300 K": [-0.1, -0.03, 0.04, 0.17], "600 K": [-0.27, -0.15, -0.02, 0.15], "900 K": [-0.46, -0.28, -0.1, 0.11]}, "conductivity_mass_in_electron_masses": {"300 K": [1.2, 1.2, 1.2, 1.5], "600 K": [1.4, 1.4, 1.4, 1.7], "900 K": [1.7, 1.7, 1.7, 1.9]}, "seebeck_mass_in_electron_masses": {"300 K": [1.7, 1.8, 2.0, 2.2], "600 K": [2.1, 2.1, 2.1, 2.1], "900 K": [2.1, 2.1, 2.1, 2.1]}, "highest_power_factor_over_relaxation_time_1e10_W_per_m_K2_s": {"300 K": 10, "600 K": 24, "900 K": 34}, "doping_at_that_power_factor_per_cm3": {"300 K": 3e+20, "600 K": 5e+20, "900 K": 8e+20}, "seebeck_coefficient_at_that_power_factor_microvolt_per_K": {"300 K": 120, "600 K": 159, "900 K": 169}, "gap_of_these_bands_eV": 1.68}, "ground_state": {"method": "r²SCAN+rVV10", "program": "dft", "energy_above_hull_meV_per_atom": 33, "magnetic_order": "none"}, "notes_on_the_results": {"notes": ["The bands have a gap of 1.68 eV, against a gap of 1.77 eV without spin–orbit coupling.", "Within 0.3 eV of their top, the valence bands have maxima at Γ (one valley) and at Γ (one valley, 0.04 eV lower).", "The undoped values hang on the gap, and the coefficient above all on the assumption that electrons and holes have the same relaxation time. At 900 K they hold only for a perfect crystal, since a real one's defects can outnumber so few carriers. At 900 K the coefficient can be tens of μV/K off, since the sums count no state over 18 kT from the Fermi level. At 300 and 600 K the gap is too wide for the sums to give them."], "on_the_method": {"known_error": "In our only tests with gaps over 1 eV in r²SCAN, on three oxides and TiCoSb, whose gaps reach 2.2 eV, it fell short of all 14 measured coefficients, typically by a third."}}, "run_times": {"this_property": ["r²SCAN single point, 2 runs (12 atoms): 9 s (3×3×3 k-mesh) and 46 s (5×5×5 k-mesh) on 4 vCPUs.", "r²SCAN single point with band energies, 2 runs (12 atoms, 3×3×3 k-mesh): 12 s (bands at 13 k-points) and 52 s (bands at 78 k-points) on 4 vCPUs.", "r²SCAN+SOC single point with band energies, 3 runs (12 atoms, 3×3×3 k-mesh): from 38 s (bands at 39 k-points) to 91 s (bands at 122 k-points) on 16 vCPUs (AMD EPYC), summing to 3.0 min.", "BoltzTraP2, band interpolation and Boltzmann transport (12 atoms, 16 bands, 193 irreducible k-points): 6 s on 4 vCPUs (AMD EPYC).", "BoltzTraP2, band interpolation and search for valleys (12 atoms, 16 bands, 193 irreducible k-points): 3 s on 4 vCPUs (AMD EPYC).", "Together these used 57 vCPU-minutes."]}}